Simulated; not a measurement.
{"formula": "NiZn", "space_group": "P4/mmm", "property": "shifts of the vibrations at Γ with pressure", "method": {"name": "harmonic modes at Γ, from force constants by perturbation theory in r²SCAN, in cells with 2% less and more volume, with the shape and atoms relaxed", "program": "The DFT code, with our own scripts for the modes and their slopes", "known_error": "In our only test on a metal, Sb, the slope was nearly twice the measured one, while in 14 insulators without moments, half of 62 measured slopes, all under 10 cm⁻¹ per GPa, were met within 0.4."}, "notes": ["A Grüneisen parameter is −d ln ν/d ln V, and a slope is that times the frequency over the bulk modulus, both at zero pressure and 0 K.", "In our tests on 20 non-magnetic metals in r²SCAN, 1.5 times the k-points along each axis changed the highest line's Grüneisen parameter by 3% or less in 18, and by 10 and 14% in the other two.", "In our tests, two codes' Grüneisen parameters differed by up to 0.15 for lines above 170 cm⁻¹, and mostly by up to 0.4 for those from 90 to 150, and none under 90 was compared.", "The k-points can move a metal's low modes far: in our tests a denser mesh raised one by half in one metal, and made a large imaginary one real in another."], "caution": "Some of these results are doubtful; see the notes after them.", "structure": {"cell": {"a": 2.692, "c": 3.192}, "sites": [["Ni", "1a", 0, 0, 0], ["Zn", "1d", 0.5, 0.5, 0.5]], "relaxed_in": "r²SCAN", "starting_structure": "a measured one from the Crystallography Open Database"}, "values": {"highest_mode_slope_cm-1_per_GPa": 3.4, "highest_mode_gruneisen_parameter": 2.18, "least_gruneisen_parameter_of_modes_from_50_cm-1": 2.02, "modes": [{"frequency_cm-1": 226, "symmetry": "Eu", "allowed_in": "infrared", "gruneisen_parameter": 2.02, "slope_cm-1_per_GPa": 2.7, "kinetic_energy_and_motion": "Ni 53%, Zn 47%"}, {"frequency_cm-1": 263, "symmetry": "A2u", "allowed_in": "infrared", "gruneisen_parameter": 2.18, "slope_cm-1_per_GPa": 3.4, "kinetic_energy_and_motion": "Ni 53%, Zn 47%"}], "bulk_modulus_GPa": 170, "percent_change_of_axes_for_1_percent_of_volume": {"a": 0.32, "c": 0.36}}, "ground_state": {"method": "r²SCAN", "program": "dft", "energy_above_hull_meV_per_atom": 0, "magnetic_order": "none"}, "notes_on_the_results": {"notes": ["If it's really a metal, free electrons largely hide the infrared lines.", "A separate calculation of its harmonic spectrum, by frozen waves, found no imaginary mode at its own wavevectors.", "The remaining notes are on the crystal's structure and ground state.", "Its volume ends 5% smaller than in the measured structure from which it began, which is beyond the usual error."]}, "run_times": {"this_property": ["r²SCAN relaxation in a fixed cell, 7 runs (2 atoms, 9,072 k-points, 1 step): 16 to 24 s each on 4 vCPUs (AMD EPYC), summing to 2.1 min.", "r²SCAN DFPT Γ-point phonons with their ground state, 3 runs (2 atoms, 8,670 k-points): 86 to 98 s each on 16 vCPUs (AMD EPYC), summing to 4.7 min.", "Together these used 83 vCPU-minutes."]}}